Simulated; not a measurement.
{"formula": "TiTcIrSn", "space_group": "F-43m", "property": "spin–orbit splittings at the band edges", "method": {"name": "r²SCAN with spin–orbit coupling", "program": "dft", "known_error": "In our tests on 11 semiconductors with no atom heavier than tellurium, r²SCAN's split-off energies were typically 5% under the measured ones (in Carrier and Wei, arXiv:cond-mat/0403409), while its gaps are usually too narrow, and its spin splittings have had only one test against measurement (Sakano et al., arXiv:1205.3005)."}, "notes": ["The bands, and so the gap, were made self-consistent with spin–orbit coupling, with no atom moved.", "Coordinates of k are in the reciprocal axes of the conventional cell.", "The remaining notes are on the crystal's structure and ground state.", "In an intermetallic compound, boride, carbide or silicide of a transition metal, the gap in r²SCAN can be too wide as well as too narrow."], "structure": {"cell": {"a": 6.303}, "sites": [["Ti", "4a", 0, 0, 0], ["Tc", "4c", 0.25, 0.25, 0.25], ["Ir", "4d", 0.75, 0.75, 0.75], ["Sn", "4b", 0.5, 0.5, 0.5]], "relaxed_in": "r²SCAN", "starting_structure": "a calculated one from the Alexandria database"}, "values": {"r²SCAN_gap_without_the_coupling_eV": 0.16, "r²SCAN_gap_with_the_coupling_eV": 0.17, "valence_top_at": "near k = (0.04, 0.01, 0.01)", "conduction_bottom_at": "X", "valence_split_off_energy_eV": 0.009, "valence_spin_splitting_meV": 15, "conduction_spin_splitting_meV": 0, "conduction_spin_splitting_coefficient_α_eV_Å": "under 0.05"}, "ground_state": {"method": "r²SCAN", "program": "dft", "energy_above_hull_meV_per_atom": 0, "magnetic_order": "none"}, "notes_on_the_results": {"notes": ["Without the coupling, the valence edge at Γ is a threefold level. With it, the edge there is twofold, counting spins, and a fourfold level lies 8.7 meV lower, which is the split-off energy. The coupling has the reverse of its sign in p orbitals, so papers often give this energy a minus sign.", "Without the coupling, the conduction edge isn't a threefold level that lies clear of the other bands, so it gets no split-off energy.", "Spins at the valence edge: the band's two branches lie 15 meV apart. The edge lies 0.046 Å⁻¹ from Γ, where time reversal makes them meet, and 22 meV higher than the band there. That is more than the splitting, so the edge has been moved by something else, and no linear coefficient describes it.", "Spins at the conduction edge: the band's two branches lie within 1 meV of each other. Near X they have no splitting that is linear in k, or one with a coefficient under 0.05 eV Å. The fit gives about 0.005, which is too small to be resolved here."]}, "run_times": {"this_property": ["r²SCAN+SOC single point with band energies (4 atoms, 6×6×6 k-mesh, with a search for the band edges over many further k-points): 24 s on 4 vCPUs (Intel Xeon)."]}}